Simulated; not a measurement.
{"formula": "Co4GeB", "space_group": "Pnma", "property": "altermagnetism and spin splitting", "method": {"name": "r²SCAN", "program": "The DFT code and BoltzTraP2 26.3.1", "known_error": "Its classing of a given order agreed with a second analysis for all 137 antiferromagnets in our tests, and r²SCAN overstated the largest splitting by 40% in the one metal that we set against photoemission (Yang et al., arXiv:2405.12575)."}, "notes": ["These values belong to the calculated collinear order, which may well not be the real one, and another order would have others.", "The remaining notes are on the crystal's structure and ground state.", "r²SCAN puts the magnetic metals Cr, Fe and Co too low in energy beside many of their compounds, so one that has been made can seem unstable, most of all where that element is among its competing phases.", "r²SCAN can give a metal moments that are too large, or that the real one lacks, and can choose the wrong order."], "caution": "Some of these results are doubtful; see the notes after them.", "structure": {"cell": {"a": 6.102, "b": 2.769, "c": 14.584}, "sites": [["Co", "4c", -0.0004, 0.25, 0.0645], ["Co", "4c", 0.3539, 0.25, 0.962], ["Co", "4c", 0.3775, 0.25, 0.144], ["Co", "4c", 0.4286, 0.25, 0.7062], ["Ge", "4c", 0.2501, 0.25, 0.3153], ["B", "4c", 0.2499, 0.25, 0.5587]], "relaxed_in": "r²SCAN", "starting_structure": "a calculated one from the Alexandria database"}, "values": {"is_altermagnet": true, "largest_spin_moment_within_a_sphere_μB": 1.46, "wave_type": "d", "mean_splitting_in_the_top_1_eV_of_filled_states_eV": 0.015, "mean_splitting_in_the_bottom_1_eV_of_empty_states_eV": 0.022, "largest_splitting_in_those_filled_states_eV": 0.154, "largest_spin_polarisation_of_a_current_percent": 14, "is_clearly_below_other_sorts_of_order": false, "best_other_order_less_best_altermagnet_meV_per_magnetic_atom": 2.4}, "ground_state": {"method": "r²SCAN", "program": "dft", "energy_above_hull_meV_per_atom": 83, "magnetic_order": "antiferromagnetic", "kind_of_order_is_decided_in_this_method": false}, "notes_on_the_results": {"notes": ["In the calculated order, spins are parallel out to 2.77 Å, and opposed in all of the Co3–Co4 pairs at 2.85 Å and in all of the Co4–Co4 pairs at 3.31 Å. An element's sites are numbered as they come in the structure. The real crystal's pattern can be another.", "It is an altermagnet, of d-wave type. No translation or inversion takes one spin's atoms to the other's, but a twofold screw rotation does. So the two spins' bands are split, with a sign that changes across two surfaces through Γ. Of the orders that were searched, the best that isn't an altermagnet lies within 4 meV per Co of it, which is too close to rank. An order that alternates from cell to cell is no altermagnet. For each of the 7 distinct ways to double the cell, the one that is most like this order was also run, with no atom moved from this order's own relaxed structure. The lowest of those, which alternates across the (001) planes, lies within 4 meV per Co of it, which is too close to rank. The energy that is given for the best other order counts the lowest of the doubled cells too.", "The splittings leave out spin–orbit coupling, and are between each band and the same band of the other spin at its k-point. A mean splitting is over a mesh of 1,009 k-points that is skewed to keep off the planes where symmetry allows no splitting. The largest splitting found in the top 1 eV of the filled states is 0.15 eV, between −0.55 and −0.40 eV from the Fermi level, at a point near k = (0.23, 0, 0.26). Bands are paired in order of energy, which understates a splitting where they cross. By BoltzTraP2, at 300 K and with one relaxation time for both spins, a current is polarised by up to 14%, one way roughly along [3 0 1] and the other way roughly along [3 0 −1]. Here k is in the reciprocal axes of the conventional cell.", "The remaining notes are on the crystal's structure and ground state.", "The magnetic order is undecided, since the lowest states are too close to rank with confidence."]}, "run_times": {"this_property": ["r²SCAN single point with band energies, 2 runs (24 atoms, 360 k-points, bands at 252 k-points, spin-polarised): 84 s to 2.2 min each on 16 vCPUs (AMD EPYC).", "BoltzTraP2, band interpolation and Boltzmann transport for one spin (24 atoms, 19 bands, 225 irreducible k-points): 3 s on 16 vCPUs (AMD EPYC).", "r²SCAN single point, 8 runs (spin-polarised): from 39 s (24 atoms, 160 k-points) to 2.7 min (48 atoms, 80 k-points) on 16 vCPUs (AMD EPYC), summing to 13 min.", "Together these used 4.5 vCPU-hours."]}}